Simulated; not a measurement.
{"formula": "La2Si2O7", "space_group": "P2_1/c", "property": "lattice thermal conductivity", "of": {"temperature_K": 300}, "method": {"name": "the phonons' Boltzmann equation with three-phonon, four-phonon and isotope scattering, and wave-like tunnelling between branches, on forces from r²SCAN", "program": "The DFT code, phono3py 4.13 and FourPhonon 1.3, with our own scripts for the force constants", "known_error": "In our test of r²SCAN near 300 K on 44 crystals that are bonded in three dimensions, it lay typically 13% above single crystals' measured values and 50% above polycrystals', and one in ten was off by a factor of 2."}, "notes": ["The crystal is taken as perfectly ordered, and any mixing of its elements on one kind of site, as in a solid solution, would usually lower the conductivity, and greatly if their masses differ widely.", "The conductivity is a mean over directions, for the perfect lattice as it is at 0 K, whether or not that survives to this temperature.", "The force constants were fitted to the forces in 70 randomly displaced supercells, with Born charges found by perturbation theory with r²SCAN.", "The strongest bonds set the cubic forces' share, which says little of a loosely held atom.", "The carriers' medians are weighted by the heat that each mode carries, and that of the free path needn't be the product of the other two. These medians follow whichever modes still carry the heat, so more scattering can raise them.", "Branches are counted from the lowest at each wavevector.", "The phonons' mesh has 105 wavevectors, and a listed mode's share of the heat is that of all its equivalent wavevectors together. The modes nearest Γ also stand for the longer waves that the mesh misses, so their shares, and those of the lowest frequencies, depend on the mesh.", "Tunnelling between branches is in the conductivity, and is left out of the shares of the heat and of the medians. Tunnelling isn't calculated again for any figure in grains, with one isotope or without four-phonon scattering.", "The grains' walls are taken to scatter every phonon.", "Wavevectors q are in the reciprocal axes of the conventional cell.", "The remaining notes are on the crystal's structure and ground state.", "The gap in r²SCAN is typically 20 to 30% too narrow, by our tests."], "caution": "The crystal's structure or ground state is in some doubt; see the notes after the results.", "values": {"conductivity_W_per_m_K": 1.4, "conductivity_by_axis_W_per_m_K": {"a": 1.3, "b": 1.4, "c": 1.6}, "isotopically_pure_conductivity_W_per_m_K": 1.4, "conductivity_in_100_nm_grains_W_per_m_K": 1.2, "lattice_thermal_diffusivity_mm2_per_s": 0.71, "isochoric_heat_capacity_MJ_per_m3_K": 2.03, "heat_carriers": {"median_free_path_nm": 10, "median_speed_km_per_s": 2.3, "median_lifetime_ps": 4.0, "percent_of_heat_capacity_that_carries_half_the_heat": 0.65}, "frequency_below_which_heat_is_carried_cm-1": {"50%": 49, "90%": 310}, "percent_of_heat_by_frequency_cm-1": {"0 to 50": 52, "50 to 100": 19, "100 to 150": 7, "150 to 200": 6, "200 to 250": 4, "250 to 300": 2, "300 to 350": 2, "350 to 400": 1, "400 to 450": 1, "450 to 500": 2, "over 500": 5}, "percent_of_heat_by_branch": {"1": 15, "2": 31, "3": 12, "4": 3, "5": 4, "6": 1, "7 to 132": 34}, "modes_that_carry_the_most_heat": [{"branch": 2, "at": "q = (0, 0, 1/3)", "equivalent_wavevectors": 2, "frequency_cm-1": 27, "speed_km_per_s": 3.1, "lifetime_ps": 36, "percent_of_heat": 9.0}, {"branch": 2, "at": "q = (0, 1/5, 0)", "equivalent_wavevectors": 2, "frequency_cm-1": 25, "speed_km_per_s": 3.2, "lifetime_ps": 31, "percent_of_heat": 6.7}, {"branch": 3, "at": "q = (0, 0, 1/3)", "equivalent_wavevectors": 2, "frequency_cm-1": 49, "speed_km_per_s": 4.5, "lifetime_ps": 8.9, "percent_of_heat": 4.4}, {"branch": 1, "at": "q = (0, 0, 1/3)", "equivalent_wavevectors": 2, "frequency_cm-1": 26, "speed_km_per_s": 3.1, "lifetime_ps": 14, "percent_of_heat": 3.5}, {"branch": 2, "at": "q = (1/7, 0, −1/3)", "equivalent_wavevectors": 2, "frequency_cm-1": 31, "speed_km_per_s": 2.7, "lifetime_ps": 15, "percent_of_heat": 2.9}, {"branch": 1, "at": "q = (1/7, 1/5, 0)", "equivalent_wavevectors": 4, "frequency_cm-1": 35, "speed_km_per_s": 2.6, "lifetime_ps": 9.0, "percent_of_heat": 2.5}, {"branch": 3, "at": "q = (0, 1/5, 0)", "equivalent_wavevectors": 2, "frequency_cm-1": 40, "speed_km_per_s": 4.2, "lifetime_ps": 5.5, "percent_of_heat": 2.1}, {"branch": 2, "at": "q = (1/7, 1/5, 0)", "equivalent_wavevectors": 4, "frequency_cm-1": 37, "speed_km_per_s": 2.9, "lifetime_ps": 5.7, "percent_of_heat": 1.9}], "heat_capacity_weighted_anharmonic_linewidth_percent_of_frequency": 3.1, "cubic_forces_at_classical_thermal_displacements_percent_of_harmonic": 14, "four_phonon_percent_of_heat_carrying_phonons_scattering": 10, "tunnelling_percent_of_conductivity": 33}, "structure": {"cell": {"a": 5.444, "b": 8.794, "c": 14.23, "beta": 112.09}, "sites": [["La", "4e", 0.0201, 0.189, 0.2673], ["La", "4e", 0.346, 0.1097, 0.5891], ["Si", "4e", 0.2945, 0.7431, 0.028], ["Si", "4e", 0.4113, 0.5094, 0.6795], ["O", "4e", 0.0754, 0.6529, 0.0598], ["O", "4e", 0.2277, 0.7339, 0.9077], ["O", "4e", 0.2462, 0.5856, 0.7417], ["O", "4e", 0.2738, 0.035, 0.7538], ["O", "4e", 0.3345, 0.1683, 0.1734], ["O", "4e", 0.3315, 0.5821, 0.5668], ["O", "4e", 0.4294, 0.1445, 0.4208]], "relaxed_in": "r²SCAN", "starting_structure": "a calculated one from the Materials Project"}, "ground_state": {"method": "r²SCAN", "program": "dft", "energy_above_hull_meV_per_atom": 5, "magnetic_order": "none"}, "notes_on_the_results": {"notes": ["The conductivity would be 9% higher without four-phonon scattering, and unchanged in the relaxation-time approximation.", "Our own correction for the longest sound waves, which phono3py's mesh samples poorly, gives 13% of the conductivity.", "A separate calculation of its harmonic spectrum, by frozen waves, found no imaginary mode at its own wavevectors.", "The remaining notes are on the crystal's structure and ground state.", "The crystal lies 5 meV per atom above another structure of this formula, in space group P4_1."]}, "run_times": {"this_property": ["Drawing of randomly displaced supercells: 5 s on 4 vCPUs (AMD EPYC).", "r²SCAN single point, 74 runs: from 11 s (132 atoms, 2 k-points) to 89 s (220 atoms, 4 k-points) on 16 vCPUs, summing to 37 min.", "r²SCAN DFPT permittivity and Born charges with their ground state (44 atoms, 20 k-points, 20-point k-mesh for the density and further k-points of its own for the field's response): 27 s on 16 vCPUs (AMD EPYC).", "phono3py and FourPhonon, phonon Boltzmann transport with three-phonon scattering and randomly sampled four-phonon processes, after a fit of force constants to given forces (44 atoms, 105 three-phonon q-points): 18 min on 16 vCPUs (Intel Xeon).", "Together these used 15 vCPU-hours."]}}